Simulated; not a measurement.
{"material": "HfO2 with Gd on 12.5% of the cation sites, Ti on 6.25% of the cation sites and compensating vacancies on 3.12% of the O sites, stress-free", "series": ["Fluorite oxides with 4 Gd on cation sites, 2 Ti on cation sites and 2 anion vacancies, in a cell of 32 formula units, stress-free: the host changes", "HfO2 with 4 X on cation sites, 2 Ti on cation sites and 2 anion vacancies, in a cell of 32 formula units, stress-free: the element X changes", "HfO2 with 4 Gd on cation sites, 2 X on cation sites and 2 anion vacancies, in a cell of 32 formula units, stress-free: the element X changes", "HfO2 with 2n Gd on cation sites, n Ti on cation sites and n anion vacancies, in a cell of 32 formula units, stress-free: the number n changes"], "method": "Plane-wave PAW DFT in our DFT code, with static nuclei, in a neutral periodic cell of 32 formula units, Hf26Gd4Ti2O62. Structures were searched with the learned potential PET-MAD, which also proposed the steps, and relaxed on r²SCAN+rVV10's forces at the k-point (¼, ¼, ¼). Values in r²SCAN, PBEsol and LDA are each relaxed again in that functional, on its own lattice, and HSE06's are single points on the r²SCAN+rVV10 structures. Energies, gaps and charges are taken on four k-points that include Γ, after a search for lower electronic states, which also tries spin in the main method, and in the others if the gap is narrow. A gap is between the last filled and the first empty level there, a defect's included. The smooth cutoff is centred at 570 eV, or 510 eV in HSE06. The cell's edges are free and its angles held. The polar phase's long axis is a, its polar and spacer layers alternate along b, and its polar axis is c. Space groups are those of the pure oxides. The starting state was tested for a plateau by relaxing its atoms further, towards 0.001 eV/Å, and then its cell if they moved, and any fall of over 0.5 meV per formula unit was kept. The reversed states and any minimum on a route weren't tested so. The cations are in one fixed quasi-random arrangement. The 4f shell of Gd is held in the core. Coordinations are Hoppe's effective ones, with their weighted bond lengths. The dopants' and vacancies' sites aren't searched again in the reversed state, so it can differ in energy. Uniform reversal is a climbing elastic band on which the rows of anions along c are held in step, as is the ions' net shift along a and b. The atoms are otherwise free. A barrier is its top over the starting state. That top wasn't tested for a second unstable direction, so a lower way may lie beside it. The polarisation is half the charge that a reversal moves along c, by Berry phases. Those phases, and the images' and the reversed state's energies, are at (¼, ¼, ¼). The steepest slope is the field along c at which the band's own path would run downhill throughout. Nothing is relaxed in a field, so it only estimates the intrinsic coercive field. Real films switch by nuclei and moving walls, at lower fields. The free path holds no atoms, and its barrier depends on the cell's size. It was searched with PET-MAD, on which its way between the saddles rests. The other methods have only the saddle that is highest in the main one.", "known_errors": ["The checks against measurements give mean differences, for r²SCAN+rVV10 unless another method is named. Our marks were set beforehand. A value's is in brackets, and changes between compositions or stresses have to be within 50% of their size, with 80% going the right way.", "The polarisation by the tetragonal route, against spontaneous ones inferred from Y-doped HfO2 films: 12% off on 3 values (mark 20%). This met our marks.", "That polarisation, against √3 times the remanent one of (111) HfO2 films with Ce, Y or Zr: 2.1 times as large on 5 values (mark 20%); the changes are 46% off; 2 of 2 go the right way. This missed our marks. A remanent value counts only the part of a film that is polar and switches.", "The steepest slope of a uniform reversal's energy against its polarisation, on the route where it's least, against the coercive fields along c of (111) HfO2 films with Ce, Y or Zr: 7.7 times as large on 5 values (mark 50%). This missed our marks. Films switch by nuclei and moving walls.", "Barriers have no measured values. Other dopants weren't checked, nor the effects of vacancies or strain.", "VASP's r²SCAN+rVV10 differs by 4% on 22 barriers (of 74 meV per formula unit on average).", "In undoped crystals, on 24 barriers (of 106 meV per formula unit on average), the differences from the RPA are 5% for r²SCAN+rVV10, 7% for r²SCAN, 5% for PBEsol, 9% for LDA and 12% for HSE06.", "The free path is searched twice, the second time harder, and the lower sound one is kept. ", "Our DFT code warns that the Berry phases' mesh is coarse, but 2×2×4 k-points changed 15 polarisations by 0.3% at most.", "Another quasi-random arrangement of the dopants changed 48 uniform barriers by 11% on average, and 37 meV per formula unit at most."], "doubts": ["Some of these results are doubtful; see the notes after them."], "starting_state": {"r²SCAN+rVV10": {"a_b_c_A": [5.212, 5.08, 5.088], "volume_per_cation_site_A3": 33.68, "by_element": {"Gd": {"coordination": 6.9, "bond_A": 2.316, "bader_charge_e": 2.21}, "Hf": {"coordination": 6.6, "bond_A": 2.128, "bader_charge_e": 2.72}, "Ti": {"coordination": 5.4, "bond_A": 1.957, "bader_charge_e": 2.33}, "O": {"coordination": 3.3, "bond_A": 2.126, "bader_charge_e": -1.36}}, "mean_anion_shifts_from_fluorite_A": {"tetragonal_along_a": 0.266, "polar_along_c": 0.215, "antipolar_along_c": 0.204}}, "gap_eV": {"r²SCAN+rVV10": 3.38, "HSE06": 4.6}}, "uniform_reversal": {"by the tetragonal structure": {"motion": "The threefold oxygens go back through their fluorite sites, and the same layers end polar.", "no_band_to_a_reversed_state": "In r²SCAN+rVV10 the reversed state distorted past our own limits for counting it as that phase, or changed its variant. It ended 0.40 Å rms from the pure polar phase, with 7 atoms over 0.7 Å from its sites, and 44% of the way to the antipolar phase.", "r²SCAN+rVV10": {"tetragonal_minimum": "a distorted one, in which only 31% of the Hf and Zr that could have eight bonds keep them", "anions'_mean_travel_against_the_cations_A": 0.232, "effective_charge_of_an_anion_over_that_travel_e": -1.97, "images": {"charge_switched_uC_per_cm2": [0.0, 6.9, 16.7, 23.7, 29.5, 35.9, 42.2], "energy_meV_per_formula_unit": [0.0, 24.5, 41.6, 36.2, 23.9, -0.6, -19.5], "largest_force_left_eV_per_A": 0.06}}, "top": {"r²SCAN+rVV10": {"a_b_c_A": [5.173, 5.108, 5.102], "volume_per_cation_site_A3": 33.7, "by_element": {"Gd": {"coordination": 7.4, "bond_A": 2.339, "bader_charge_e": 2.22}, "Hf": {"coordination": 6.5, "bond_A": 2.127, "bader_charge_e": 2.73}, "Ti": {"coordination": 4.9, "bond_A": 1.949, "bader_charge_e": 2.32}, "O": {"coordination": 3.3, "bond_A": 2.128, "bader_charge_e": -1.36}}, "mean_anion_shifts_from_fluorite_A": {"tetragonal_along_a": 0.188, "polar_along_c": 0.117, "antipolar_along_c": 0.116}}, "gap_eV": {"r²SCAN+rVV10": 3.28, "HSE06": 4.55}}}, "with the layers changing roles": {"motion": "The spacer layers turn polar as the polar ones turn into spacers. Halfway is the Pbcn structure, or the tetragonal one where the antipolar shift vanishes.", "barrier_meV_per_formula_unit": {"r²SCAN+rVV10": 60.4, "r²SCAN": 54.9, "PBEsol": 54.3, "LDA": 59.3, "HSE06": 56.1}, "polarisation_uC_per_cm2": {"r²SCAN+rVV10": 39.6, "r²SCAN": 37.3, "PBEsol": 38.6, "LDA": 40.8}, "steepest_slope_as_a_field_there_and_back_MV_per_cm": {"r²SCAN+rVV10": [15.1, 3.8], "r²SCAN": [15.1, 3.7], "PBEsol": [16.2, 2.5], "LDA": [16.7, 2.4]}, "reversed_state's_energy_meV_per_formula_unit": {"r²SCAN+rVV10": 54.2, "r²SCAN": 49.7, "PBEsol": 51.2, "LDA": 57.0}, "antipolar_shift_near_halfway_A": {"r²SCAN+rVV10": 0.01, "r²SCAN": 0.02, "PBEsol": 0.01, "LDA": 0.01}, "r²SCAN+rVV10": {"anions'_mean_travel_against_the_cations_A": 0.442, "effective_charge_of_an_anion_over_that_travel_e": -1.95, "images": {"charge_switched_uC_per_cm2": [0.0, 0.4, 0.6, 0.4, 0.9, 6.6, 12.0, 24.4, 38.6, 48.9, 56.7, 68.1, 79.3], "energy_meV_per_formula_unit": [0.0, 0.1, 0.2, 0.3, 0.4, 14.6, 27.7, 37.4, 33.4, 43.2, 54.8, 60.4, 54.2], "largest_force_left_eV_per_A": 0.07}}, "top": {"r²SCAN+rVV10": {"a_b_c_A": [5.218, 5.099, 5.095], "volume_per_cation_site_A3": 33.89, "by_element": {"Gd": {"coordination": 7.0, "bond_A": 2.319, "bader_charge_e": 2.21}, "Hf": {"coordination": 6.3, "bond_A": 2.119, "bader_charge_e": 2.72}, "Ti": {"coordination": 5.1, "bond_A": 1.948, "bader_charge_e": 2.34}, "O": {"coordination": 3.2, "bond_A": 2.119, "bader_charge_e": -1.36}}, "mean_anion_shifts_from_fluorite_A": {"tetragonal_along_a": 0.29, "polar_along_c": -0.158, "antipolar_along_c": 0.118}}, "gap_eV": {"r²SCAN+rVV10": 3.34, "HSE06": 4.57}}}, "across the cation planes": {"motion": "The threefold oxygens go on through a plane of cations, by the Pbcm structure. That moves charge the opposite way to the other two routes.", "barrier_meV_per_formula_unit": {"r²SCAN+rVV10": 155.2, "r²SCAN": 157.4, "PBEsol": 149.3, "LDA": 156.5, "HSE06": 164.6}, "polarisation_uC_per_cm2": {"r²SCAN+rVV10": 70.1, "r²SCAN": 70.6, "PBEsol": 70.0, "LDA": 70.5}, "steepest_slope_as_a_field_there_and_back_MV_per_cm": {"r²SCAN+rVV10": [16.6, 26.8], "r²SCAN": [16.7, 26.4], "PBEsol": [16.3, 25.9], "LDA": [17.7, 27.0]}, "reversed_state's_energy_meV_per_formula_unit": {"r²SCAN+rVV10": 43.8, "r²SCAN": 40.8, "PBEsol": 38.7, "LDA": 42.9}, "r²SCAN+rVV10": {"anions'_mean_travel_against_the_cations_A": 0.756, "effective_charge_of_an_anion_over_that_travel_e": -2.01, "images": {"charge_switched_uC_per_cm2": [0.0, 6.1, 13.0, 24.1, 37.3, 51.5, 65.5, 79.4, 94.2, 107.6, 121.4, 133.5, 138.0, 140.2], "energy_meV_per_formula_unit": [0.0, 16.1, 36.3, 63.8, 107.6, 136.5, 151.9, 155.3, 149.2, 130.9, 103.9, 82.5, 62.0, 43.8], "largest_force_left_eV_per_A": 0.05}}, "top": {"r²SCAN+rVV10": {"a_b_c_A": [5.244, 5.02, 5.107], "volume_per_cation_site_A3": 33.61, "by_element": {"Gd": {"coordination": 6.8, "bond_A": 2.317, "bader_charge_e": 2.2}, "Hf": {"coordination": 6.2, "bond_A": 2.115, "bader_charge_e": 2.71}, "Ti": {"coordination": 4.6, "bond_A": 1.887, "bader_charge_e": 2.28}, "O": {"coordination": 3.0, "bond_A": 2.1, "bader_charge_e": -1.35}}, "mean_anion_shifts_from_fluorite_A": {"tetragonal_along_a": 0.306, "polar_along_c": 0.638, "antipolar_along_c": 0.635}}, "gap_eV": {"r²SCAN+rVV10": 3.35, "HSE06": 4.69}}}}, "easiest_uniform_route": {"r²SCAN+rVV10": "with the layers changing roles", "r²SCAN": "with the layers changing roles", "PBEsol": "with the layers changing roles", "HSE06": "with the layers changing roles"}, "lowest_free_path_found": {"search": "PET-MAD relaxed 8 paths, towards 2 reversed states. The one that was kept, by its r²SCAN+rVV10 top, began as the route with the layers changing roles, taken as a moving front. It has 2 high summits in PET-MAD, of which r²SCAN+rVV10 refined 1.", "barrier_meV_per_formula_unit": {"r²SCAN+rVV10": 56.2, "r²SCAN": 51.2, "PBEsol": 52.0, "LDA": 57.9, "HSE06": 50.3}, "r²SCAN+rVV10": {"barrier_over_the_lowest_uniform_one": 0.93, "rows_of_oxygen_at_the_top": {"under a fifth of the way": 2, "on their way": 4, "over four fifths of the way": 10}}, "top": {"r²SCAN+rVV10": {"a_b_c_A": [5.231, 5.102, 5.097], "volume_per_cation_site_A3": 34.01, "by_element": {"Gd": {"coordination": 6.9, "bond_A": 2.316, "bader_charge_e": 2.21}, "Hf": {"coordination": 6.3, "bond_A": 2.118, "bader_charge_e": 2.72}, "Ti": {"coordination": 5.0, "bond_A": 1.941, "bader_charge_e": 2.33}, "O": {"coordination": 3.1, "bond_A": 2.116, "bader_charge_e": -1.36}}, "mean_anion_shifts_from_fluorite_A": {"tetragonal_along_a": 0.309, "polar_along_c": -0.175, "antipolar_along_c": 0.147}}, "gap_eV": {"r²SCAN+rVV10": 3.39, "HSE06": 4.63}}}, "changes": {"from": "HfO2, stress-free", "the barrier to uniform reversal with the layers changing roles, in meV per formula unit": "Not compared, as the two cases' bands pass by different structures halfway.", "the barrier to uniform reversal across the cation planes, in meV per formula unit": {"r²SCAN+rVV10": -12.5, "r²SCAN": -24.6, "PBEsol": -21.2, "LDA": -9.7, "HSE06": -35.5, "methods_agree_on_the_sign": "yes"}, "the barrier on the lowest free path found, in meV per formula unit": {"PBEsol": -8.0, "methods_agree_on_the_sign": "too close to tell", "note": "The two paths lead to different reversed states, by different routes, which the methods can rank differently."}, "the polarisation that reverses across the cation planes, in μC/cm²": {"r²SCAN+rVV10": 1.9, "r²SCAN": 1.3, "PBEsol": 2.3, "LDA": 3.1, "methods_agree_on_the_sign": "yes"}}, "r²SCAN+rVV10_structure_at_the_top_with_the_layers_changing_roles": {"cell_A": [[10.435, 0.0, 0.0], [0.0, 10.199, 0.0], [0.0, 0.0, 10.19]], "fractional_positions": {"Gd": "0.0078 0.9921 0.0356; 0.4957 0.4943 0.4984; 0.4875 0.7554 0.7680; 0.7534 0.4914 0.2604", "Hf": "0.0065 0.9876 0.5318; 0.0092 0.2432 0.2774; 0.0117 0.2343 0.7576; 0.0312 0.5004 0.0366; 0.0072 0.5016 0.5231; 0.9898 0.7587 0.2814; 0.9804 0.7495 0.7767; 0.2463 0.9952 0.2889; 0.2409 0.9814 0.7885; 0.2470 0.2352 0.0064; 0.2540 0.2418 0.5366; 0.2328 0.5063 0.7675; 0.2674 0.7605 0.0355; 0.2575 0.7544 0.5281; 0.5122 0.9986 0.0289; 0.5065 0.0072 0.5223; 0.4947 0.2647 0.7802; 0.5222 0.5023 0.0195; 0.4937 0.7603 0.2744; 0.7428 0.0033 0.2814; 0.7375 0.9971 0.7730; 0.7529 0.2429 0.0175; 0.7600 0.2608 0.5299; 0.7288 0.5104 0.7535; 0.7624 0.7634 0.0259; 0.7563 0.7592 0.5198", "Ti": "0.2351 0.5027 0.2854; 0.5043 0.2505 0.2617", "O": "0.1678 0.1151 0.1481; 0.0959 0.1175 0.3978; 0.1561 0.1155 0.6499; 0.1126 0.1196 0.8912; 0.1286 0.3635 0.1552; 0.1716 0.3780 0.4049; 0.1036 0.3656 0.6374; 0.1325 0.3659 0.8930; 0.1857 0.5954 0.1270; 0.0916 0.6076 0.3706; 0.1453 0.6162 0.6263; 0.0650 0.5950 0.8670; 0.1269 0.8528 0.1621; 0.1381 0.8713 0.4067; 0.1048 0.8667 0.6561; 0.1388 0.8509 0.9007; 0.4182 0.1679 0.1215; 0.3420 0.1421 0.3875; 0.4222 0.1535 0.6251; 0.3486 0.1357 0.8697; 0.3952 0.3964 0.2887; 0.3482 0.3800 0.6541; 0.3908 0.3752 0.9257; 0.4290 0.6554 0.1099; 0.3332 0.6384 0.3646; 0.3843 0.6385 0.6190; 0.3142 0.6408 0.8774; 0.3670 0.9039 0.1545; 0.3915 0.8802 0.4033; 0.3491 0.8993 0.6421; 0.3826 0.8919 0.9102; 0.6670 0.0992 0.1211; 0.5765 0.1058 0.3572; 0.6686 0.1158 0.6191; 0.5985 0.1215 0.8799; 0.6058 0.3523 0.1373; 0.6402 0.3487 0.3928; 0.6097 0.3686 0.6473; 0.6623 0.3689 0.8910; 0.6747 0.6053 0.0923; 0.5968 0.6217 0.3543; 0.6484 0.6257 0.6144; 0.5693 0.5821 0.8533; 0.6105 0.8625 0.1478; 0.6426 0.8743 0.3996; 0.6113 0.8876 0.6471; 0.6409 0.8774 0.9057; 0.9065 0.1550 0.1396; 0.8346 0.1464 0.3783; 0.9159 0.1393 0.6179; 0.8541 0.1578 0.8674; 0.8714 0.3944 0.0770; 0.9125 0.3811 0.3908; 0.8629 0.3815 0.6659; 0.9308 0.6515 0.1185; 0.8487 0.6502 0.3795; 0.9003 0.6366 0.6245; 0.8191 0.6489 0.8642; 0.8570 0.8812 0.1620; 0.8930 0.8934 0.4018; 0.8570 0.8844 0.6479; 0.8835 0.8860 0.8923"}}, "notes_on_the_results": {"doubts": ["The cell that is listed as the polar phase is strongly distorted, and lies 26% of the way to the antipolar phase. The other energies count from it."]}, "run_times": ["tighter r²SCAN+rVV10 relaxations of the phases in our DFT code, 14 runs (94 atoms): 59 to 158 s each on 8 vCPUs (AMD EPYC, Intel Xeon).", "one route's r²SCAN+rVV10 relaxations and elastic bands in our DFT code, with starts and steps from PET-MAD, 3 runs (94 atoms): 1,723 to 2,380 s each on 8 vCPUs (AMD EPYC, Intel Xeon).", "a search for paths with PET-MAD, and its r²SCAN+rVV10 saddles in our DFT code, 2 runs (94 atoms): 1,481 to 1,971 s each on 16 vCPUs (AMD EPYC, Intel Xeon).", "r²SCAN+rVV10 single points in our DFT code, with a search for lower electronic states and Bader charges (94 atoms): 5,004 s on 8 vCPUs (Intel Xeon).", "the phases, bands and saddle relaxed again in r²SCAN, in our DFT code, with steps from PET-MAD (94 atoms): 3,635 s on 8 vCPUs (Intel Xeon).", "tighter r²SCAN relaxations of the phases in our DFT code (94 atoms): 497 s on 8 vCPUs (Intel Xeon).", "r²SCAN single points in our DFT code, with a search for lower electronic states (94 atoms): 939 s on 8 vCPUs (Intel Xeon).", "the phases, bands and saddle relaxed again in PBEsol, in our DFT code, with steps from PET-MAD (94 atoms): 3,593 s on 8 vCPUs (Intel Xeon).", "tighter PBEsol relaxations of the phases in our DFT code (94 atoms): 342 s on 8 vCPUs (Intel Xeon).", "PBEsol single points in our DFT code, with a search for lower electronic states (94 atoms): 870 s on 8 vCPUs (AMD EPYC 9755).", "the phases, bands and saddle relaxed again in LDA, in our DFT code, with steps from PET-MAD (94 atoms): 2,150 s on 8 vCPUs (AMD EPYC).", "tighter LDA relaxations of the phases in our DFT code (94 atoms): 217 s on 8 vCPUs (Intel Xeon).", "LDA single points in our DFT code, with a search for lower electronic states (94 atoms): 641 s on 8 vCPUs (Intel Xeon).", "HSE06 single points in our DFT code, with a search for lower electronic states (94 atoms): 5,521 s on 16 vCPUs (Intel Xeon).", "r²SCAN+rVV10 single points in our DFT code, with a search for lower electronic states and Berry phases (94 atoms): 2,060 s on 8 vCPUs (AMD EPYC).", "r²SCAN single points in our DFT code, with a search for lower electronic states and Berry phases (94 atoms): 2,791 s on 8 vCPUs (Intel Xeon).", "PBEsol single points in our DFT code, with a search for lower electronic states and Berry phases (94 atoms): 2,436 s on 8 vCPUs (Intel Xeon).", "LDA single points in our DFT code, with a search for lower electronic states and Berry phases (94 atoms): 833 s on 8 vCPUs (AMD EPYC).", "r²SCAN+rVV10 single points in our DFT code, with a search for lower electronic states, 2 runs (94 atoms): 378 to 381 s each on 8 vCPUs (Intel Xeon).", "HSE06 single points in our DFT code, with a search for lower electronic states (94 atoms): 15 s on one H100."]}